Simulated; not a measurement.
{"formula": "Mg3TiO2(BO3)2", "space_group": "Pmc2_1", "property": "refractive index and optical absorption", "method": {"name": "r²SCAN by independent particles, moved to HSE06's gap, without excitons, local fields, phonons or spin–orbit coupling", "program": "dft", "known_error": "In our tests on 54 crystals with direct gaps over 1.2 eV, it missed the refractive index measured below the gap by 3% on average, while Abbe numbers were about a quarter too high, and absorption near the edge was often only half the measured."}, "notes": ["The onsets share the error of HSE06's gap. In our tests on 35 oxides of early transition metals to which it gave over 4 eV, HSE06's gap was always wider than the measured one, mostly an edge of absorption, by 1.0 eV on average.", "The remaining notes are on the crystal's structure and ground state.", "The gap in r²SCAN is typically 20 to 30% too narrow, by our tests."], "values": {"refractive_index_at_long_wavelengths": 1.81, "electronic_permittivity": 3.27, "refractive_index_at_589_nm": 1.84, "refractive_index_at_589_nm_by_polarisation": {"along a": 1.83, "along b": 1.9, "along c": 1.8}, "birefringence_at_long_wavelengths": 0.079, "birefringence_at_589_nm": 0.094, "abbe_number": 33, "onset_of_direct_absorption_at_1_per_μm_eV": 4.22, "onset_above_band_gap_eV": 0.07, "onset_of_direct_absorption_at_10_per_μm_eV": 4.58, "direct_absorption_at_589_nm_per_μm": 0, "efficiency_of_an_ideal_solar_cell_0.5_μm_thick_by_direct_absorption_percent": 0.0}, "measured": ["Measured on Mg3TiB2O8 (warwickite, Pnma): refractive index 1.83 (at 589 nm, greatest principal value).", "Measured on Mg3TiB2O8 (warwickite, Pnma): refractive index 1.806 (at 589 nm, least principal value).", "Measured on Mg3TiB2O8 (warwickite, Pnma): refractive index 1.809 (at 589 nm, middle principal value)."], "structure": {"cell": {"a": 3.091, "b": 9.391, "c": 9.288}, "sites": [["Mg", "2a", 0, 0.0697, 0], ["Mg", "2a", 0, 0.3205, 0.4737], ["Mg", "2b", 0.5, 0.4355, 0.2045], ["Ti", "2b", 0.5, 0.184, 0.7091], ["B", "2a", 0, 0.3808, 0.9302], ["B", "2b", 0.5, 0.121, 0.2728], ["O", "2a", 0, 0.1299, 0.6026], ["O", "2a", 0, 0.2464, 0.8582], ["O", "2a", 0, 0.3833, 0.0746], ["O", "2a", 0, 0.4971, 0.3496], ["O", "2b", 0.5, 0.007, 0.8521], ["O", "2b", 0.5, 0.1114, 0.1278], ["O", "2b", 0.5, 0.2501, 0.3427], ["O", "2b", 0.5, 0.3555, 0.6241]], "relaxed_in": "r²SCAN", "starting_structure": "a calculated one from the Materials Project"}, "ground_state": {"method": "r²SCAN", "program": "dft", "energy_above_hull_meV_per_atom": 10, "magnetic_order": "none"}, "notes_on_the_results": {"notes": ["Every transition is moved up by 1.35 eV, which makes the least direct gap 4.17 eV, as in HSE06. That is also its band gap, to within 0.02 eV.", "The transition across r²SCAN's least direct gap, at Γ, is forbidden or nearly so: its Kane energy 2|p|²/m is under 0.01 eV. The first transition at that point whose mean Kane energy is 1 eV or more lies 2.99 eV higher.", "Some polarisation reaches 1 per μm at 4.21 eV, and at 4.49 eV all of them do, a spread of 0.28 eV. By axis, it is first reached at 4.49 eV along a, 4.21 eV along b and 4.21 eV along c.", "Up to 11 eV, the mean ε₂, smoothed, has 5 peaks, of which the lowest in energy and the most prominent are 1.2 at 4.7 eV, 2.4 at 6.1 eV, 3.0 at 9.0 eV and 3.0 at 10.3 eV."]}, "run_times": {"this_property": ["HSE06 single point with band energies (28 atoms, 32 k-points, bands at 2 k-points): 43 s on 16 vCPUs (AMD EPYC).", "r²SCAN single point with independent-particle optics, 2 runs (28 atoms, 81 k-points): 41 s (1 k-point for the optics, 50 empty bands) and 7.6 min (77 empty bands) on 4 vCPUs (AMD EPYC).", "Together these used 45 vCPU-minutes."]}}